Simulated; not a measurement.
{"formula": "SrAu3In3", "space_group": "Pmmn", "property": "surface energy and work function", "of": {"face": "(1 2 1)", "termination": "In, with 2 Au at 0.11 Å beneath it as cut"}, "method": {"name": "r²SCAN on a slab", "program": "dft", "known_error": "In our r²SCAN tests, work functions were 0.2 eV too low on average and up to 0.7 (37 faces of 16 crystals), and five elements' mean surface energies within 21% of measurement; compounds' are untested."}, "notes": ["The surface stress is rough: in our test on one face of a metal, it went from 0.8 to 1.9 N/m with the mesh and the thickness.", "The slab is bare and stoichiometric. A learned potential (PET-OMat) chose its cut and starting positions, from which r²SCAN relaxed it. A reconstruction may have been missed, and no other thickness was tried.", "The values leave out spin–orbit coupling."], "values": {"surface_energy_J_per_m2": 0.68, "work_function_eV": 3.88, "tensile_surface_stress_averaged_over_directions_N_per_m": 1.0, "outer_atoms_move_out_from_slab_middle_A": {"In": 0.14}}, "structure": {"origin_choice": 2, "cell": {"a": 4.571, "b": 7.834, "c": 9.17}, "sites": [["Sr", "2a", 0.25, 0.25, 0.2276], ["Au", "2b", 0.25, 0.75, 0.4515], ["Au", "4e", 0.25, 0.0207, 0.9101], ["In", "2b", 0.25, 0.75, 0.131], ["In", "4e", 0.25, 0.0528, 0.6146]], "relaxed_in": "r²SCAN", "starting_structure": "a calculated one from the Materials Project", "slab": {"atoms": 56, "thickness_A": 11.3, "surface_cell": {"a": 10.25, "b": 12.04, "gamma": 109.8}}}, "ground_state": {"method": "r²SCAN", "program": "dft", "energy_above_hull_meV_per_atom": 0, "magnetic_order": "none"}, "notes_on_the_results": {"notes": ["The cut breaks 10.3 Au–In (2.80 to 2.93 Å), 6.9 Sr–Au (3.36 to 3.73 Å), 5.2 Sr–In (3.60 to 3.87 Å), 3.4 In–In (3.09 to 3.21 Å) and 1.7 Au–Au (2.84 Å) bonds per nm², for the two new faces together."]}, "run_times": {"this_property": ["The learned potential PET-OMat, first guess at the structure, which DFT may not use (14 atoms): 13 s on 4 vCPUs (AMD EPYC).", "The learned potential PET-OMat, screening and relaxations of candidate slabs, 3 runs (at most 112 atoms): from 58 s (1 face) to 8.4 min (14 faces) on 16 vCPUs (AMD EPYC), summing to 10 min.", "r²SCAN relaxation in a fixed cell (56 atoms, 12 k-points, cell with vacuum, 6 steps): 7 s on one H100 GPU.", "r²SCAN relaxation in a fixed cell (28 atoms, 40 k-points, cell with vacuum, 4 steps): 4.4 min on 4 vCPUs (Intel Xeon Platinum 8488C).", "r²SCAN relaxation in a fixed cell, 3 runs (cell with vacuum): from 35 s (28 atoms, 40 k-points, 5 steps) to 3.2 min (56 atoms, 16 k-points, 6 steps) on 16 vCPUs (Intel Xeon), summing to 5.3 min.", "r²SCAN single point, 6 runs: from 32 s (14 atoms, 648 k-points) to 4.9 min (56 atoms, 36 k-points, cell with vacuum) on 16 vCPUs (Intel Xeon), summing to 11 min.", "r²SCAN single point, 3 runs: from 59 s (14 atoms, 672 k-points) to 6.8 min (28 atoms, 84 k-points, cell with vacuum) on 4 vCPUs, summing to 14 min.", "Together these used 8.5 vCPU-hours and 7 s of an H100.", "These runs were for 5 cuts of its faces together."]}}